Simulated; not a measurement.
{"formula": "CsNaAsCl6", "space_group": "P312", "property": "band gap", "method": {"name": "HSE06, without phonons or spin–orbit coupling", "program": "dft", "known_error": "We have no test on such magnets, and in our tests on 44 magnetic insulators of 3d metals HSE06 missed the measured gap by 0.7 eV on average."}, "notes": ["Whether the gap is direct is judged in the zone of the magnetic cell, which is twice as large as the crystal's primitive cell and folds its bands.", "The remaining notes are on the crystal's structure and ground state.", "r²SCAN+rVV10 can choose the wrong magnetic order, or give one to a crystal that really has none."], "caution": "The crystal's structure or ground state is in some doubt; see the notes after the results.", "values": {"band_gap_eV": 1.02, "gap_type": "indirect, but nearly direct", "least_direct_gap_eV": 1.05, "sizes_of_the_largest_moments_within_atomic_spheres_μB": {"As": 0.17, "Cl": 0.1}}, "structure": {"cell": {"a": 6.75, "c": 7.49}, "sites": [["Cs", "1a", 0, 0, 0], ["Na", "1d", "1/3", "2/3", 0.5], ["As", "1f", "2/3", "1/3", 0.5], ["Cl", "6l", 0.3853, 0.0405, 0.6856]], "relaxed_in": "r²SCAN+rVV10", "starting_structure": "a calculated one from the Alexandria database"}, "ground_state": {"method": "r²SCAN+rVV10", "program": "dft", "energy_above_hull_meV_per_atom": 105, "band_gap_eV": 0.47, "magnetic_order": "antiferromagnetic", "kind_of_order_is_decided_in_this_method": false}, "notes_on_the_results": {"notes": ["The remaining notes are on the crystal's structure and ground state.", "The magnetic order is undecided, since the lowest states are too close to rank with confidence.", "The gap depends on the order: in r²SCAN+rVV10 and on the same k-points, another state, with a net moment of 1.0 μB per formula unit, has a gap that is 0.19 eV narrower."]}, "run_times": {"this_property": ["HSE06 single point with band energies (18 atoms, 12 k-points, bands at 4 k-points, spin-polarised): 2.1 min on 16 vCPUs (Intel Xeon)."]}}